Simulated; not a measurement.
{"formula": "CaNi4O8", "space_group": "R-3m", "property": "band gap", "method": {"name": "HSE06, without phonons or spin–orbit coupling", "program": "dft", "known_error": "In our tests on 44 magnetic insulators of 3d metals, HSE06 missed the measured gap, mostly an edge of absorption, by 0.7 eV on average, and was usually too wide."}, "notes": ["Whether the gap is direct is judged in the zone of the magnetic cell, which is twice as large as the crystal's primitive cell and folds its bands.", "The remaining notes are on the crystal's structure and ground state.", "r²SCAN+U can choose the wrong magnetic order, or give one to a crystal that really has none."], "values": {"band_gap_eV": 1.76, "gap_type": "direct", "least_direct_gap_eV": 1.76, "sizes_of_the_largest_moments_within_atomic_spheres_μB": {"Ni": 1.71}}, "structure": {"cell": {"a": 5.662, "c": 16.746}, "sites": [["Ca", "3a", 0, 0, 0], ["Ni", "3b", 0, 0, 0.5], ["Ni", "9d", 0.5, 0, 0.5], ["O", "6c", 0, 0, 0.2233], ["O", "18h", 0.1557, 0.8443, 0.1073]], "relaxed_in": "r²SCAN+U (U = 2.4 eV on Ni)", "starting_structure": "a calculated one from the Materials Project"}, "ground_state": {"method": "r²SCAN+U", "program": "dft", "energy_above_hull_meV_per_atom": 24, "band_gap_eV": 0.63, "magnetic_order": "antiferromagnetic"}, "run_times": {"this_property": ["HSE06 single point with band energies (26 atoms, 30 k-points, bands at 4 k-points, spin-polarised): 14 min on 16 vCPUs (Intel Xeon)."]}}